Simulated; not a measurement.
{"formula": "Ta3InC", "space_group": "Cmcm", "property": "electric field gradients and quadrupole couplings", "method": {"name": "r²SCAN", "program": "dft", "known_error": "In our tests on 74 crystals, 83 quadrupole couplings of various elements lay typically 10% from the measured ones, and within 25% four times in five, though small ones can be far off."}, "notes": ["The gradients are for atoms at rest. Vzz is the tensor's principal value of largest size. A coupling is the size of eQVzz/h, for the isotope's tabulated quadrupole moment Q (Stone, IAEA, INDC(NDS)-0833, 2021). A site's number counts its element's sites in the structure's order.", "Spin–orbit coupling is left out, which can move the gradients at and beside Ta and In. In our tests it moved some heavy elements' by next to nothing, and Bi's in Bi₂Se₃ by over half."], "caution": "Some of these results are doubtful; see the notes after them.", "values": {"sites": {"Ta1": {"Vzz_1e21_V_per_m2": 33.1, "asymmetry": 0.34, "isotope": "181Ta", "quadrupole_coupling_size_MHz": 2540, "highest_NQR_line_MHz": 538}, "Ta2": {"Vzz_1e21_V_per_m2": 34.0, "asymmetry": 0.05, "isotope": "181Ta", "quadrupole_coupling_size_MHz": 2607, "highest_NQR_line_MHz": 559}, "In": {"Vzz_1e21_V_per_m2": 18.0, "asymmetry": 0.62, "Vzz_axis": "along a (towards a neighbouring In)", "isotope": "115In", "quadrupole_coupling_size_MHz": 336, "highest_NQR_line_MHz": 54.3}, "C": {"Vzz_1e21_V_per_m2": 1.47, "asymmetry": 0.15}}}, "structure": {"cell": {"a": 3.059, "b": 11.402, "c": 9.198}, "sites": [["Ta", "4c", 0, 0.023, 0.25], ["Ta", "8f", 0, 0.3727, 0.0177], ["In", "4c", 0, 0.7519, 0.25], ["C", "4a", 0, 0, 0]], "relaxed_in": "r²SCAN", "starting_structure": "a guess, made by putting other elements into a known structure and scaling its cell"}, "ground_state": {"method": "r²SCAN", "program": "dft", "energy_above_hull_meV_per_atom": 115, "magnetic_order": "none"}, "notes_on_the_results": {"notes": ["By Löwdin's projections, In's p orbital along the axis of Vzz holds 0.71 electrons, and the two across it 0.95 each on average. These counts move charge from anions to cations, so they compare only between sites with like neighbours, and to about 0.03 electron. In our tests such counts followed large changes of a gradient, but not always those of about 10%.", "At Ta1, Ta2 and C, a coarser mesh of k-points may change the gradient by up to a quarter, or by 0.04 × 10²¹ V/m² where it is small."]}, "run_times": {"this_property": ["r²SCAN single point with electric field gradients, 2 runs (10 atoms): 12 s (1,176 k-points) and 18 s (2,430 k-points) on 16 vCPUs (AMD EPYC).", "r²SCAN single point (10 atoms, 648 k-points): 40 s on 4 vCPUs (AMD EPYC).", "Together these used 11 vCPU-minutes."]}}